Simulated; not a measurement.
{"film": "amorphous In–Mg–Zn oxide (In:Mg:Zn = 3:1:2)", "defect": "one added H", "series": "Added H atoms in amorphous In–Mg–Zn oxide (In:Mg:Zn = 3:1:2), from site to site", "method": "Plane-wave PAW DFT in our DFT code, at the one k-point (¼, ¼, ¼) and at the film's own fixed lattice. r²SCAN found the structures, with the middle of a smooth cutoff at 330 eV in the searches and then at 540 eV. HSE06, DD-PBE0 and HISS are single points at those structures, at 510 eV. DD-PBE0 has 1/ε∞ = 0.265 of exact exchange, by the film's calculated ε∞, and HISS is a double range-separated hybrid. An even number of electrons was relaxed without spin, and then tested for a lower magnetic state in r²SCAN, but in the hybrids only at saddles with a narrow gap. \"HSE06, relaxed\" is no single point, but has each structure converged again in HSE06. At each charge DFT relaxed starting structures about the site, and for a full shell that stayed there a learned potential proposed more. The lowest form at the site was taken, which needn't be the lowest in the cell. Where hops were searched, it then settled, step by step, into any lower minimum that it reaches with its electrons kept, either over less than 0.2 eV or, if that minimum is no hop away, by a way no higher than its lowest hop. Values are for the settled form unless they say otherwise. H was searched throughout one sphere, of radius 3.5 Å about an O, so its forms lie at different places. At +1 it's a hydroxyl. At −1 it was searched as H⁻ on metal, and separately as a hydroxyl beside two electrons that metals trap within 4.2 Å of the H, and a level takes the lower of those in each method unless it says otherwise. That second search mostly began by drawing two metals together as the O between them made way, or by making room for a lone pair on any Sn, Sb or Ge. It had no learned potential, hops or settling, so how fast its form arises is unknown, and charge 0 wasn't started from it. A formation energy has the Fermi level at the conduction edge, counts O from ½O₂ and H from ½H₂ at rest, and has Kumagai and Oba's correction for a charge's images. A level (q/q′) is the Fermi level at which those charges tie. Levels are counted from the same method's conduction edge in the perfect cell, with its atoms at rest, so a negative one is in the gap and a positive one in the band. That edge is at Γ, from a 2×2×2 mesh. Electrons that spread over more than a quarter of the atoms are the band's, and give no value. Atoms' shares and charges, lengths and harmonic wavenumbers are r²SCAN's. A free energy adds the ideal gas and three modes for each atom that comes or goes, and no other change in the film's vibrations or edges. To see whether the glass itself had relaxed, each full shell's form was undone, with any missing O put back in the best of up to 25 holes. A form one hop away wasn't, and may include such a gain. It's the end of one of the lowest few hops, and others may end lower. A metal counts as bonded to O and to H within 2.65 and 2.45 Å for In, 2.65 and 2.45 Å for Mg and 2.5 and 2.25 Å for Zn. A bond to O is broken or made if it passes that by 0.15 Å on both sides. Coordinates are in Å from the O, the vacant site, the H or the middle of two H.", "film's_making": "The film is modelled by 6 cubic and periodic cells of 162 atoms, with no surface and no hydrogen of their own. They're fully oxidised (In at +3, Mg at +2, Zn at +2), so no cation dopes them, and they have no carriers. A learned potential cooled each from a melt, at 30 K/ps from 1,900 to 700 K, at no pressure. Its cations began mixed at random, and cells so small can't show whether they would separate. 1 more of this film's cells was dropped for beginning to crystallise. r²SCAN relaxed the cells to zero pressure, though a cube keeps a shear stress, mostly of 1 to 2 GPa, and aged them: it put a vacancy (neutral, and +2) or a proton at each O, or a hydride beside each metal atom, relaxed, undid that and relaxed again, and kept forms that were over 0.04 eV lower with no O–O or metal–metal bond. A wider search can still find lower ones. A sputtered or ALD film isn't made so, and its structure may differ.", "known_errors": "A random sample of defects was repeated, across some tens of amorphous oxides of In or Sn with various other cations. At the same structures, 34 r²SCAN levels differed in VASP by 0.03 eV, and 70 formation energies by 0.05 (root mean squares; 2 and 4% of the gap). From each method's conduction edge, 136 levels lay on average 0.53 eV higher in r²SCAN than in the RPA with G₀W₀'s edge, and 0.38 higher in HSE06 (20 and 14% of G₀W₀'s gap). DD-PBE0's and HISS's differed from the RPA's by 2 and 4% of it (root mean squares), though their gaps are 19 and 23% wider. None of those was a one-electron level, or that of a hydroxyl's own search. At 16 sites in ten oxides with other cations than In, Ga and Zn, about 50% more starts were added to r²SCAN's search for a hydroxyl at −1. Fourteen kept their energy within 0.05 eV. One came out 0.09 eV higher, and one 0.74 lower, which lowers its level by about a third of r²SCAN's gap. The following tests are of the same methods in amorphous In–Ga–Zn oxides. At 34 sites r²SCAN's search was repeated with twice the effort and another seed. Of their 60 forms, 49 kept their energy within 0.05 eV. Seven came out lower, by up to 0.4 eV (about 30% of r²SCAN's gap), and four higher, by up to 0.75. Forms in five compositions were relaxed again in cells eight times as large, in r²SCAN at the lower cutoff and with no new search. Some bare vacancies then gave their electrons to the band, and fell by 0.4 to 1.5 eV (30% of r²SCAN's gap or more), so the small cell can hold forms that a film wouldn't. They were all three neutral ones whose filled level lay within 0.3 eV of the conduction edge, three of 13 from there to 0.7, and seven of nine at +1 within 0.6, but none of 13 deeper forms. With electrons kept at the defect, 39 levels moved by 0.05 eV (root mean square; 4% of that gap), and 81 formation energies by 0.06, but 20 others, in which more than five atoms move over 0.5 Å, by 0.18 (15%). Those tests were made before the hydroxyl was searched at −1. With about twice the starts its energy stayed within 0.05 eV at 17 of 24 sites, fell at six, by up to 0.3 eV (about 25% of r²SCAN's gap), and rose at one, by 0.4. A site then also starts from the whole cell's other minima, which lowered about one in eight, by a median of 0.3 eV and up to 1.2. Others may be missed by as much. In cells eight times as large, 20 forms with two electrons trapped beside one H were relaxed again too. Five of the nine whose filled level lay over r²SCAN's conduction edge or within 0.3 eV of it gave them to the band, but none of 11 deeper ones. With their electrons kept, their levels moved by 0.05 eV (root mean square; 3% of r²SCAN's gap). With the hydroxyl, 13 r²SCAN levels differed in VASP by 0.02 eV (2% of the gap), and 11 lay on average 0.57 eV over the RPA's, HSE06's 0.36 over, DD-PBE0's 0.04 under and HISS's 0.06 over (19, 12, 1 and 2% of G₀W₀'s gap). The correction for images puts its whole charge at the H, which by a model of two point charges lowers its level by about 0.02 eV.", "lab_check": "Nothing that this method gives for defects in this film has been checked against measurements. Against six measured amorphous oxides with Sn or Mg, HSE06's gaps were on average 31% too narrow, and HISS's and DD-PBE0's 12 and 15% off (root mean squares). What follows is of the same method in oxides of In, Ga and Zn alone. We found no measured thermodynamic level or formation energy of this defect in an amorphous film, so those and their trends with composition are unchecked. r²SCAN and HSE06 make H a shallow donor in crystalline ZnO, In₂O₃ and β-Ga₂O₃, as H or muonium is observed to be, while DD-PBE0 and HISS put its (+1/−1) level 0.3 eV under β-Ga₂O₃'s conduction edge. In dense amorphous InGaZnO₄ each method makes the lowest H⁺ stabler than the lowest H⁻ up to the conduction edge, in all eight cells, and in HSE06 no neutral atom was stable at any of 58 sites, as measured carriers and muons imply. A hydroxyl beside two trapped electrons, which was searched after that check, is stabler than the cell's lowest H⁺ at the edge in one of them in DD-PBE0 and HISS, and in none in r²SCAN or HSE06. With no bar set, H⁻'s filled level there (at the 50 or so sites where it stood out from the valence band) was on average 27% shallower in HSE06 than a measured state that grows with H but may be OH's, and 3 to 6% deeper in HISS and DD-PBE0. Five of hydrogen's harmonic wavenumbers in crystalline ZnO and In₂O₃ were 5.3% from measured ones in r²SCAN (root mean square, with the stretches' anharmonicity taken out), which just misses our bar of 5%. HSE06's gap of amorphous InGaZnO₄ is 21% under measured ones, and DD-PBE0's and HISS's are 8 to 9% over.", "cell": {"atoms": "In36 Mg12 Zn24 O90", "side_Å": 12.83, "film's_density_g/cm³": 5.93}, "site": "cell 6, site 120, an O that was chosen at random, apart from its cell's others", "cell's_gap_eV": {"r²SCAN": 1.14, "HSE06": 2.17, "DD-PBE0": 3.0, "HISS": 3.03, "HSE06, relaxed": 2.23}, "calculated_static_permittivity_in_the_correction": 13.3, "charges": [{"charge": "+1", "starting_structures": "57, of which 4 went to another place or bonding", "hydrogen_is": "a hydroxyl", "hydrogen": [{"nearest_O_Å": 0.984, "next_O_Å": 1.84, "between_those_O_Å": 2.79, "nearest_O's_metals": "Mg at 2.06 Å (5 O), In at 2.20 Å (5 O), In at 2.29 Å (5 O)", "Bader_charge_e": 0.62}], "from_the_chosen_site_Å": 2.82, "film's_change": {"furthest_move": "In by 0.69 Å", "move_over_0.5_Å": "1 In", "bonds_broken": "1 In–O and 1 Zn–O"}, "atoms_within_3.5_Å_xyz": "H 0.00 0.00 0.00; O 0.73 0.56 -0.35; O -1.63 -0.46 0.72; In -2.31 0.49 -1.00; Mg 2.35 -0.28 -1.32; In 2.16 1.01 1.39; O -1.45 -1.18 -2.15; O 1.43 -2.13 -1.36; In 0.90 2.53 -1.30; Mg -2.25 0.93 1.96; O 3.03 -0.71 0.59; O 0.84 -1.95 2.37; O -2.67 2.05 0.42; Zn -0.56 0.08 -3.36; O 1.83 2.85 0.52", "H's_wavenumbers_cm⁻¹": [3340, 983, 736], "formation_energy_eV": {"r²SCAN": -0.93, "HSE06": -0.8, "DD-PBE0": -0.45, "HISS": -0.48, "HSE06, relaxed": -0.75}, "of_which_the_images'_correction_in_r²SCAN_eV": 0.11}, {"charge": "0", "searched_without": "any start from the hydroxyl beside trapped electrons, which with one electron may be a form too, and the lowest", "starting_structures": "2, of which 2 gave electrons to the conduction band", "no_form": "r²SCAN found none here, and the hybrids weren't tried."}, {"charge": "−1", "searched_as": "H⁻ on metal", "starting_structures": "45, of which 5 went to another place or bonding and 13 gave electrons to the conduction band", "hydrogen_is": "H on metal", "hydrogen": [{"nearest_O_Å": 2.523, "its_metals": "Zn at 1.64 Å (3 O), In at 1.86 Å (5 O)", "Bader_charge_e": -0.42}], "from_the_chosen_site_Å": 1.44, "film's_change": {"furthest_move": "O by 1.23 Å", "move_over_0.5_Å": "3 O and 1 Zn", "bonds_broken": "3 In–O and 2 Zn–O", "bonds_made": "4 In–O and 3 Zn–O"}, "atoms_within_3.5_Å_xyz": "H 0.00 0.00 0.00; Zn 0.42 1.51 -0.48; In -1.43 -1.12 0.42; O 1.97 -0.51 -1.49; O -0.49 -0.73 2.39; O -0.80 2.24 0.94; O -1.00 -1.29 -1.98; Zn 0.53 -0.16 -2.69; O -0.21 -2.87 0.35; O -2.99 0.03 -0.58; In -0.08 1.29 2.78; O 2.16 2.20 -0.06; O -0.20 1.78 -2.51; In 1.00 -2.47 2.02", "H's_wavenumbers_cm⁻¹": [1738, 803, 654], "highest_filled_Kohn–Sham_level_with_over_8%_on_H,_where_near_or_over_the_valence_edge_eV": {"r²SCAN": -0.95, "HSE06": -1.81, "DD-PBE0": -2.63, "HISS": -2.59, "HSE06, relaxed": -1.88}, "formation_energy_eV": {"r²SCAN": 1.5, "HSE06": 1.26, "DD-PBE0": 0.88, "HISS": 0.79, "HSE06, relaxed": 1.21}, "of_which_the_images'_correction_in_r²SCAN_eV": 0.11, "to_add_for_a_free_energy_eV": {"for its H, against 0.05 bar of H₂": {"100 °C": 0.31}}}, {"charge": "−1", "searched_as": "a hydroxyl beside two trapped electrons", "starting_structures": "97, of which 4 went to another place or bonding, 79 gave electrons to the conduction band and 3 trapped their charge elsewhere in the film. The structure given was relaxed from a minimum of another search in this cell", "hydrogen_is": "a hydroxyl", "hydrogen": [{"nearest_O_Å": 1.026, "next_O_Å": 1.55, "between_those_O_Å": 2.57, "nearest_O's_metals": "Mg at 2.12 Å (5 O), In at 2.14 Å (5 O), In at 2.43 Å (5 O)", "Bader_charge_e": 0.62}], "trapped_electrons": {"of_the_highest_filled_level": "In with 3 O has 23% (and gains 0.76 e), In with 5 O has 11% (and gains 0.34 e)", "closest_of_those_metals": "In–In at 2.76 Å, against 3.36 in the perfect film"}, "from_the_chosen_site_Å": 3.41, "film's_change": {"furthest_move": "O by 2.42 Å", "move_over_0.5_Å": "5 O, 2 Mg, 5 In and 1 Zn", "bonds_broken": "7 In–O, 2 Mg–O and 3 Zn–O", "bonds_made": "4 In–O, 2 Mg–O and 4 Zn–O"}, "atoms_within_3.5_Å_xyz": "H 0.00 0.00 0.00; O 0.06 0.07 -1.02; O -0.05 0.10 1.54; In 1.94 0.68 1.43; Mg 1.94 -0.74 -1.53; In -2.35 -0.24 -1.11; In 0.64 2.04 -1.63; Mg -1.69 1.15 1.90; O 2.58 -1.11 0.36; O 1.64 2.31 0.16; O -2.69 1.44 0.20; Zn -0.32 -1.21 3.05; O 1.09 -2.67 -1.60; O 0.62 -2.68 2.08", "H's_wavenumbers_cm⁻¹": [2529, 1321, 1093], "trapped_electrons'_Kohn–Sham_level_eV": {"r²SCAN": -0.63, "HSE06": -1.25, "DD-PBE0": -2.01, "HISS": -1.77, "HSE06, relaxed": -1.32}, "formation_energy_eV": {"r²SCAN": 0.66, "HSE06": 0.61, "DD-PBE0": 0.28, "HISS": 0.53, "HSE06, relaxed": 0.59}, "of_which_the_images'_correction_in_r²SCAN_eV": 0.07, "relaxed_at_+1,_in_r²SCAN_at_the_lower_cutoff": {"over_the_form_given_at_+1_eV": 1.74, "film's_furthest_atom_from_its_first_place_Å": 2.1}}], "level_(+1/−1)_from_the_conduction_edge_eV": {"r²SCAN": 0.79, "HSE06": 0.71, "DD-PBE0": 0.36, "HISS": 0.51, "HSE06, relaxed": 0.67}, "that_level_with_each_form_at_−1_eV": {"searched as H⁻ on metal": {"r²SCAN": 1.22, "HSE06": 1.03, "DD-PBE0": 0.66, "HISS": 0.64, "HSE06, relaxed": 0.98}, "searched as a hydroxyl beside two trapped electrons": {"r²SCAN": 0.79, "HSE06": 0.71, "DD-PBE0": 0.36, "HISS": 0.51, "HSE06, relaxed": 0.67}}, "stable_charge_at_the_conduction_edge,_before_any_hop": {"r²SCAN": "+1", "HSE06": "+1", "DD-PBE0": "+1", "HISS": "+1", "HSE06, relaxed": "+1"}, "those_methods_agree_on_it": true, "notes": ["In the first form at −1, the film doesn't go back once the defect is undone, but in r²SCAN stays 0.38 eV over where it began.", "In the second form at −1, the film doesn't go back once the defect is undone, but in r²SCAN stays 0.50 eV over where it began."], "note_on_the_runs": "A run of rough relaxations has up to four, with the time of all and the steps of the longest.", "run_times": ["rough r²SCAN relaxations of a search, in our DFT code, 59 runs (162 to 163 atoms): 57 to 2,053 s each on 4 vCPUs (AMD EPYC, AMD EPYC 9755, Intel Xeon).", "relaxations with a learned potential, and not DFT, 2 runs (163 atoms): 6 to 10 s each on one shared H100.", "r²SCAN relaxation and single point, in our DFT code, 6 runs (162 to 163 atoms): 154 to 376 s each on 8 vCPUs (AMD EPYC, AMD EPYC 9755, Intel Xeon).", "single points in HSE06, DD-PBE0, HISS, with the search for lower states, in our DFT code, 4 runs (162 to 163 atoms): 41 to 52 s each on one H100.", "HSE06 relaxation and single point, in our DFT code, 4 runs (162 to 163 atoms): 22 to 30 s each on one H100.", "r²SCAN force constants by finite differences, in our DFT code, 3 runs (163 atoms): 232 to 780 s each on 8 vCPUs (AMD EPYC, Intel Xeon).", "the molecule H₂ in each method, in our DFT code (2 atoms): 104 s on one H200.", "single points in r²SCAN, HSE06, DD-PBE0, HISS, with the search for lower states, in our DFT code (162 atoms): 123 s on one H100.", "single points in HSE06, with the search for lower states, in our DFT code (162 atoms): 38 s on one H100."]}